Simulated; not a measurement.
{"formula": "LaPt2Sn", "space_group": "P6_3/mmc", "property": "Mössbauer parameters", "of": {"nucleus": "119Sn"}, "method": {"name": "r²SCAN", "program": "dft", "known_error": "In our tests its isomer shifts missed 27 measured ones by 0.12 mm/s on average, and its splittings were typically a quarter off, and too large for tin(II)."}, "notes": ["The parameters are for atoms at rest. Velocities are for the γ ray of 23.87 keV. The splitting has the sign of eQVzz, for the excited level's tabulated quadrupole moment Q of −132 mb (Stone, IAEA, INDC(NDS)-0833, 2021).", "The isomer shift is against CaSnO₃ or SnO₂, from the density at the nucleus by a straight line that is fitted to the measured shifts of 27 sites. How well it ranks similar crystals hasn't been tested.", "Spin–orbit coupling is left out, which can move the gradients at and beside Pt and Sn. In our tests it moved some heavy elements' by next to nothing, and Bi's in Bi₂Se₃ by over half."], "values": {"sites": {"Sn": {"isomer_shift_mm_per_s": 1.55, "quadrupole_splitting_mm_per_s": -0.9, "Vzz_1e21_V_per_m2": 10.9, "asymmetry": 0, "Vzz_axis": "along c"}}}, "structure": {"cell": {"a": 4.605, "c": 9.662}, "sites": [["La", "2c", "1/3", "2/3", 0.25], ["Pt", "4f", "1/3", "2/3", 0.5768], ["Sn", "2a", 0, 0, 0]], "relaxed_in": "r²SCAN", "starting_structure": "a calculated one from the Open Quantum Materials Database"}, "ground_state": {"method": "r²SCAN", "program": "dft", "energy_above_hull_meV_per_atom": 55, "magnetic_order": "none"}, "notes_on_the_results": {"notes": ["By Löwdin's projections, Sn's valence shell holds 1.38 s and 2.85 p electrons, of which the p orbital along the axis of Vzz holds 0.90 electrons, and the two across it 0.97 each on average. These counts move charge from anions to cations, so they compare only between sites with like neighbours, and to about 0.03 electron. In our tests an imbalance of under 0.2 electron followed the gradient poorly. In a few test crystals an s electron was worth about +3.6 mm/s of shift, and a p electron −0.4."]}, "run_times": {"this_property": ["r²SCAN single point with electric field gradients (8 atoms, 2,916 k-points): 11 s on 16 vCPUs (AMD EPYC).", "r²SCAN single point with electric field gradients (8 atoms, 1,372 k-points): 15 s on 4 vCPUs (AMD EPYC).", "r²SCAN single point (8 atoms, 605 k-points): 22 s on 4 vCPUs (Intel Xeon).", "Together these used 5.4 vCPU-minutes."]}}